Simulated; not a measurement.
{"material": "amorphous Hf₅₉Si₄₁ oxide", "nominal_atomic_percent": {"Hf": 19.67, "O": 66.67, "Si": 13.67}, "how_its_cells_were_made": "The learned potential PET-MAD-S 1.6 cooled 6 melts of about 102 atoms (starting temperature 4200 to 4500 K) at 91 to 98 K/ps, with its pressure corrected to DFT's, to 45% of their starting temperature, and then to 300 K in a few ps. VASP, in r²SCAN+rVV10 without spin, then relaxed each glass's atoms and volume at 0 K. Springs kept the hot anions from pairing. So fast a quench leaves more disorder than a real glass has, and the composition may really crystallise or unmix.", "cell": "Number 4 of 6. One cell's values scatter about the glass's.", "atoms_in_the_cell": {"Hf": 20, "O": 68, "Si": 14}, "structure": {"method": "A learned potential's quench, last relaxed in r²SCAN+rVV10 by our DFT code.", "cubic_cell_side_angstrom": 11.007, "positions_angstrom": {"Hf": [[3.63, 5.84, 6.52], [9.58, 6.03, 8.72], [4.31, 2.93, 7.32], [3.77, 7.61, 3.39], [6.85, 5.27, 7.66], [5.49, 10.58, 5.6], [0.13, 1.48, 3.09], [8.96, 9.29, 2.67], [6.81, 1.65, 9.5], [6.31, 5.38, 4.47], [8.5, 8.05, 6.48], [9.64, 6.18, 3.65], [4.64, 7.4, 9.72], [0.93, 9.37, 3.86], [3.77, 2.72, 3.92], [6.75, 7.09, 1.5], [2.28, 3.0, 1.04], [9.39, 3.49, 5.64], [9.98, 11.01, 5.71], [0.68, 7.42, 6.46]], "O": [[2.4, 10.99, 10.14], [10.8, 4.53, 4.46], [1.66, 3.06, 3.8], [5.92, 3.23, 8.39], [7.73, 5.03, 9.51], [2.08, 1.1, 1.85], [6.65, 9.25, 6.77], [2.76, 4.26, 7.95], [0.82, 0.33, 4.59], [8.27, 4.76, 4.24], [0.27, 3.12, 8.84], [1.7, 5.74, 5.58], [10.55, 8.09, 3.27], [7.16, 2.88, 0.04], [10.19, 7.76, 7.77], [8.9, 4.65, 7.22], [4.5, 6.67, 5.01], [4.99, 6.21, 8.16], [10.38, 5.52, 1.98], [3.16, 3.9, 5.47], [5.39, 4.61, 6.28], [4.99, 0.98, 10.07], [8.07, 7.36, 3.07], [9.98, 1.72, 6.9], [2.13, 8.02, 4.61], [0.14, 9.29, 5.8], [7.89, 7.04, 8.13], [9.43, 8.6, 0.86], [7.15, 6.53, 5.88], [3.6, 0.75, 3.89], [3.15, 6.56, 10.7], [0.77, 3.44, 6.39], [2.9, 2.52, 10.33], [5.81, 3.36, 3.91], [6.3, 7.37, 10.61], [7.3, 10.63, 9.37], [6.5, 0.65, 7.21], [2.73, 6.28, 2.33], [1.69, 9.75, 7.99], [0.17, 2.92, 1.49], [2.71, 7.58, 7.25], [0.33, 9.29, 10.18], [5.21, 9.37, 3.88], [5.53, 6.22, 2.84], [3.78, 9.91, 6.33], [9.68, 1.77, 4.37], [4.66, 10.95, 1.72], [8.9, 10.12, 7.28], [1.04, 7.63, 0.96], [3.81, 3.38, 2.08], [8.76, 9.76, 4.7], [0.51, 5.6, 7.95], [6.64, 0.73, 4.3], [3.37, 1.38, 8.06], [4.84, 8.31, 1.64], [1.32, 4.89, 0.5], [7.51, 2.83, 5.85], [10.33, 6.73, 10.36], [4.94, 1.86, 5.69], [10.47, 10.71, 2.51], [7.06, 9.53, 1.89], [7.55, 5.32, 1.12], [8.79, 2.01, 9.14], [0.06, 0.56, 8.98], [9.59, 4.16, 10.86], [2.59, 9.61, 2.64], [4.15, 9.09, 8.84], [9.94, 6.89, 5.5]], "Si": [[1.1, 10.4, 9.36], [3.15, 9.16, 7.59], [10.74, 8.1, 0.09], [3.47, 1.13, 9.67], [7.36, 10.4, 7.8], [2.07, 6.4, 0.87], [5.51, 9.68, 2.26], [1.36, 4.19, 5.03], [3.22, 0.08, 2.46], [10.23, 1.86, 8.52], [1.12, 4.1, 7.86], [7.92, 4.29, 10.95], [6.42, 2.19, 4.91], [10.74, 4.41, 0.94]]}}, "density": {"method": "The volume that VASP's r²SCAN+rVV10 gave after the learned potential's quench.", "known_error": "It was 4% from the measured density (root mean square) in 45 oxide glasses and dense films.", "g_per_cm3": 6.29}, "thermal_conductivity": {"method": "Calculated by the harmonic theory of Allen and Feldman, in r²SCAN+rVV10 without spin, by our plane-wave PAW DFT code. That relaxed the cell's atoms again at its volume, to 0.003 eV/Å, and found its force constants by perturbation theory, at 500 eV and Γ. They were interpolated to 4×4×4 wavevectors, with the long-ranged forces of the Born charges. A mode's diffusivity sums its couplings to the others by the heat flux, and we gave that sum's delta function a Gaussian's standard deviation of 1.3 meV, which is four spacings of the lower half of the modes. The modes have Bose–Einstein statistics, and the structure is frozen at every temperature. Anharmonicity, the long free paths of sound waves, any electrons' heat and a film's interfaces are left out.", "known_error": "It usually reads low, and it failed its check on films. For about 55 bulk oxide glasses at room temperature, it gave a median 0.8 of the measured value, and 0.65 to 1.1 for eight in ten. About a quarter of those were measured as diffusivities, which we multiplied by our own heat capacities. For 19 oxide and nitride films the median was 0.8 too, but that range was 0.5 to 1.6, and it predicted the changes between one laboratory's films no better than assuming none. In–Zn and In–Ga–Zn oxides read 0.45 to 0.75, and no oxide of Hf or Zr could be checked. Other temperatures are nearly unchecked, and the cold values can be much lower still, as Si₃N₄'s was at 100 K.", "at_300_k_w_per_m_k": 0.607, "along_x_y_and_z_at_300_k_w_per_m_k": [0.666, 0.638, 0.516], "by_temperature_w_per_m_k": {"100 K": 0.314, "150 K": 0.421, "200 K": 0.502, "250 K": 0.562, "300 K": 0.607, "400 K": 0.666, "500 K": 0.702, "600 K": 0.725}}, "dielectric_response": {"method": "Perturbation theory in r²SCAN+rVV10 by our DFT code, on a shifted 2×2×2 mesh, with the ions' part from the harmonic modes at Γ. One soft mode can dominate that part in a cell.", "known_error": "These weren't themselves checked against measurements. In 356 oxide cells both constants were a median 2% above those of a method in VASP, whose static constant erred by about 25% against measured oxides. That one was 1.6 to 1.8 times too high for five of nine films with much La or Zr, and only 0.4 to 0.6 of the four highest measured constants, those of Nb₂O₅, SrTa₂O₆, LaLuO₃ and a bismuth borate.", "electronic_dielectric_constant": 3.33, "static_dielectric_constant": 11.3, "mean_born_charges_e": {"Hf": 4.63, "O": -2.08, "Si": 3.49}}, "run_times": ["r²SCAN+rVV10 relaxation, perturbation theory with a field and Allen–Feldman sums in our DFT code (102 atoms): 757 s on 16 vCPUs (AMD EPYC)."]}